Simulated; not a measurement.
{"material": "amorphous Si₅₀B₄₅Al₅ oxide", "nominal_atomic_percent": {"Al": 1.82, "B": 16.36, "O": 63.64, "Si": 18.18}, "how_its_cells_were_made": "The learned potential PET-MAD-S 1.6 cooled 6 melts of about 99 atoms (starting temperature 4100 to 4500 K) at 110 to 120 K/ps, with its pressure corrected to DFT's, to 45% of their starting temperature, and then to 300 K in a few ps. VASP, in r²SCAN+rVV10 without spin, then relaxed each glass's atoms and volume at 0 K. Springs kept the hot anions from pairing. So fast a quench leaves more disorder than a real glass has, and the composition may really crystallise or unmix.", "cells": 6, "density": {"method": "The volume that VASP's r²SCAN+rVV10 gave after the learned potential's quench.", "known_error": "It was 4% from the measured density (root mean square) in 45 oxide glasses and dense films.", "caution": "Some of these results are doubtful; see the notes after them.", "g_per_cm3": 2.11, "notes_on_the_results": {"caution": ["In cell 6, 10% of the volume lies over 2.2 Å from any atom, where another cell of this glass has 3%. Such holes can put the density, the conductivity and the dielectric constants far under a dense film's."]}}, "thermal_conductivity": {"method": "Calculated by the harmonic theory of Allen and Feldman, in r²SCAN+rVV10 without spin, by our plane-wave PAW DFT code. That relaxed each cell's atoms again at its volume, to 0.003 eV/Å, and found its force constants by perturbation theory, at 500 eV and Γ. They were interpolated to 4×4×4 wavevectors, with the long-ranged forces of the Born charges. A mode's diffusivity sums its couplings to the others by the heat flux, and we gave that sum's delta function a Gaussian's standard deviation of 1.7 to 1.8 meV, which is four spacings of the lower half of the modes. The modes have Bose–Einstein statistics, and the structure is frozen at every temperature. Anharmonicity, the long free paths of sound waves, any electrons' heat and a film's interfaces are left out.", "known_error": "It usually reads low, and it failed its check on films. For about 55 bulk oxide glasses at room temperature, it gave a median 0.8 of the measured value, and 0.65 to 1.1 for eight in ten. About a quarter of those were measured as diffusivities, which we multiplied by our own heat capacities. For 19 oxide and nitride films the median was 0.8 too, but that range was 0.5 to 1.6, and it predicted the changes between one laboratory's films no better than assuming none. In–Zn and In–Ga–Zn oxides read 0.45 to 0.75, and no oxide of Hf or Zr could be checked. Other temperatures are nearly unchecked, and the cold values can be much lower still, as Si₃N₄'s was at 100 K.", "numerical_tests": "In tests on three to fourteen oxide cells each, other k-points, a higher cutoff or HSE06 moved the value at 300 K by under 2%. Twice the atoms moved Al₂O₃'s by 2%, and SiO₂'s by −1 ± 8%. VASP's force constants, with our own sum, agreed within 3% in two cells.", "at_300_k_w_per_m_k": 0.766, "its_standard_error_over_the_cells": 0.02, "by_cell_at_300_k_w_per_m_k": {"1": 0.808, "2": 0.71, "3": 0.745, "4": 0.817, "5": 0.815, "6": 0.7}, "thermal_diffusivity_at_300_k_mm2_per_s": 0.459, "by_temperature_w_per_m_k": {"100 K": 0.386, "150 K": 0.526, "200 K": 0.628, "250 K": 0.706, "300 K": 0.766, "400 K": 0.853, "500 K": 0.912, "600 K": 0.953}}, "minimum_thermal_conductivity": {"method": "Cahill and Pohl's formula, for comparison, with the speeds of sound from Voigt's averages of VASP's r²SCAN+rVV10 elastic constants. For those a learned potential proposed how the ions follow a strain.", "known_error": "For about 75 oxides and nitrides, the value at 300 K was a median 1.0 times the measured one, and 0.7 to 1.6 for eight in ten. Such cells' Young's moduli average about a fifth under the measured ones, so the speeds are probably a tenth low.", "longitudinal_and_transverse_speeds_km_per_s": [5.2, 3.07], "at_300_k_w_per_m_k": 0.98, "at_high_temperature_w_per_m_k": 1.1}, "thermodynamics": {"method": "Our harmonic sums over the same r²SCAN+rVV10 modes of our DFT code, at constant volume.", "known_error": "They weren't checked against measurements. They leave out anharmonicity, expansion, the glass transition and the configurational entropy.", "heat_capacity_j_per_g_k": {"100 K": 0.293, "150 K": 0.445, "200 K": 0.577, "250 K": 0.691, "300 K": 0.791, "400 K": 0.948, "500 K": 1.06, "600 K": 1.14}, "vibrational_entropy_at_300_k_j_per_k_and_mole_of_atoms": 13.8, "zero_point_energy_mev_per_atom": 115.0}, "vibrations": {"method": "Our sums over the same harmonic r²SCAN+rVV10 modes and Allen–Feldman diffusivities of our DFT code, with the cells pooled. A participation ratio is 1 where all atoms share a mode's energy equally.", "known_error": "They weren't checked against measurements. In four cells of various glasses, VASP's wavenumbers agreed within about 5 cm⁻¹ (root mean square). So small a cell describes the lowest band poorly, and overstates a localised mode's participation ratio.", "columns": ["per cent of the modes", "their mean diffusivity in mm²/s", "per cent of the conductivity at 300 K", "their mean participation ratio at Γ", "per cent of the infrared intensity at Γ, by the Born charges of every cell"], "by_wavenumber_per_cm": {"0 to 100": [7.2, 0.765, 21.3, 0.45, 0.0], "100 to 200": [10.9, 0.633, 25.9, 0.43, 0.1], "200 to 300": [9.9, 0.519, 18.0, 0.42, 0.5], "300 to 400": [10.4, 0.404, 13.1, 0.42, 2.3], "400 to 500": [9.8, 0.317, 8.4, 0.43, 6.2], "500 to 600": [6.2, 0.26, 3.7, 0.36, 2.8], "600 to 700": [7.8, 0.278, 4.0, 0.24, 3.8], "700 to 800": [5.8, 0.31, 2.7, 0.31, 3.5], "800 to 900": [4.9, 0.145, 0.8, 0.21, 3.9], "900 to 1000": [4.1, 0.099, 0.4, 0.15, 5.7], "1000 to 1100": [5.7, 0.132, 0.5, 0.14, 17.9], "1100 to 1200": [5.8, 0.208, 0.6, 0.17, 16.1], "1200 to 1300": [2.7, 0.131, 0.1, 0.11, 7.9], "1300 to 1400": [4.3, 0.277, 0.3, 0.14, 16.5], "1400 to 1500": [3.3, 0.302, 0.2, 0.12, 9.8], "1500 to 1600": [1.0, 0.203, 0.0, 0.07, 2.5], "1600 to 1700": [0.1, 0.021, 0.0, 0.03, 0.3]}}, "dielectric_response": {"method": "Perturbation theory in r²SCAN+rVV10 by our DFT code, on a shifted 2×2×2 mesh, with the ions' part from the harmonic modes at Γ. One soft mode can dominate that part in a cell, so these are medians over every cell.", "known_error": "These weren't themselves checked against measurements. In 356 oxide cells both constants were a median 2% above those of a method in VASP, whose static constant erred by about 25% against measured oxides. That one was 1.6 to 1.8 times too high for five of nine films with much La or Zr, and only 0.4 to 0.6 of the four highest measured constants, those of Nb₂O₅, SrTa₂O₆, LaLuO₃ and a bismuth borate.", "electronic_dielectric_constant": 2.17, "static_dielectric_constant": 3.79, "mean_born_charges_e": {"Al": 2.71, "B": 2.24, "O": -1.58, "Si": 3.25}}, "run_times": ["r²SCAN+rVV10 relaxation, perturbation theory with a field and Allen–Feldman sums in our DFT code, 6 runs (99 atoms): 360 to 440 s each on 16 vCPUs (AMD EPYC)."]}